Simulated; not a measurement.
{"formula": "Hf2ZrNi3PdAs4", "space_group": "Pm", "property": "relaxed structure and formation energy", "method": {"name": "r²SCAN", "program": "dft", "known_error": "On compounds other than oxides and halides in our tests, it missed measured formation enthalpies by 0.06 eV per atom and volumes by 1.6% on average. Its competing phases and elements may have used any of our builds. Put on one zero, their energies agreed within 0.13 meV per atom in nine of ten, but about one magnetic run in fifty ended in another state."}, "notes": ["A learned potential took the relaxation's first steps, and DFT finished it. No distortion of lower symmetry was looked for, except any that an order of spins or orbitals brings, so the crystal may be unstable against one.", "The values with spin–orbit coupling rest on a further run, with no atom moved. All the others leave it out.", "The hull is built from a list of measured and predicted phases of these elements, in the same method. Most of those were relaxed by a learned potential and then loosely by DFT, which in a few left the potential's cell as it was.", "In our tests the cohesive energies of 22 transition metals missed by 0.4 eV per atom on average, and a compound carries its elements' errors in proportion.", "The states at the Fermi level are averaged over about 0.1 eV.", "A label such as Hf1 counts that element's sites, in the structure's order.", "The formation energy is relative to hcp Hf, ω-Zr (lower in r²SCAN than its usual form), ferromagnetic fcc Ni, fcc Pd (ferromagnetic in r²SCAN, unlike the real metal; the moments lower that metal by about 10 meV per Pd atom) and black As (not its usual form).", "Our list of phases has no other structure of this formula, so none was compared."], "values": {"formation_energy_eV_per_atom": -0.824, "energy_above_hull_meV_per_atom": 27, "cohesive_energy_eV_per_atom": 5.18, "band_gap_eV": 0.0, "states_at_fermi_level_per_eV_per_atom": 0.13, "unenhanced_sommerfeld_coefficient_mJ_per_K2_per_mol_of_atoms": 0.31, "density_g_per_cm3": 9.48, "volume_Å3_per_atom": 16.41, "magnetic_order": "none", "formation_energy_with_spin_orbit_eV_per_atom": -0.823, "band_gap_with_spin_orbit_eV": 0.0, "states_at_fermi_level_with_spin_orbit_per_eV_per_atom": 0.13, "dimensions_of_bonding": 3, "is_polar": true, "nearest_neighbours_Å": {"Ni–As": 2.34, "Pd–As": 2.5, "Zr–As": 2.61, "Hf–As": 2.72}, "neighbours": {"Hf1": "5 As (2 at 2.72, 1 at 2.83 and 2 at 2.84 Å), 4 Ni (1 at 2.74, 2 at 2.86 and 1 at 3.04 Å), 2 Pd at 2.96 Å, 2 Zr at 3.38 and 3.44 Å and 2 Hf at 3.38 Å [1 more As at 3.71 Å]", "Hf2": "5 As (2 at 2.72, 1 at 2.73 and 2 at 2.78 Å), 5 Ni (1 at 2.76, 2 at 2.79 and 2 at 2.99 Å), 1 Pd at 3.08 Å and 2 Hf at 3.38 Å [1 more As at 3.36 Å]", "Zr": "5 As (1 at 2.61, 2 at 2.71 and 2 at 2.80 Å), 4 Ni (1 at 2.89, 2 at 3.05 and 1 at 3.10 Å), 2 Pd at 2.99 Å and 2 Hf at 3.38 and 3.44 Å", "Ni1": "4 As (1 at 2.36, 2 at 2.40 and 1 at 2.63 Å), 2 Pd at 2.84 Å, 1 Zr at 2.89 Å and 3 Hf (2 at 2.99 and 1 at 3.04 Å) [NiAs₄ tetrahedron, uneven bonds, angles 87 to 118°]", "Ni2": "4 As (2 at 2.34, 1 at 2.39 and 1 at 2.47 Å), 2 Ni at 2.64 Å, 3 Hf (1 at 2.74 and 2 at 2.79 Å) and 1 Zr at 3.10 Å [NiAs₄ tetrahedron, angles 103 to 116°]", "Ni3": "4 As (2 at 2.43 and 2 at 2.49 Å), 2 Ni at 2.64 Å, 3 Hf (1 at 2.76 and 2 at 2.86 Å) and 2 Zr at 3.05 Å [NiAs₄ tetrahedron, angles 101 to 114°]", "Pd": "4 As (2 at 2.50, 1 at 2.61 and 1 at 2.62 Å), 2 Ni at 2.84 Å, 3 Hf (2 at 2.96 and 1 at 3.08 Å) and 2 Zr at 2.99 Å [PdAs₄ tetrahedron, angles 94 to 121°]", "As1": "4 Ni (1 at 2.36, 1 at 2.47 and 2 at 2.49 Å), 1 Zr at 2.61 Å and 2 Hf at 2.78 Å", "As2": "2 Ni at 2.39 and 2.63 Å, 2 Pd at 2.50 Å and 3 Hf (2 at 2.72 and 1 at 2.83 Å)", "As3": "3 Ni (2 at 2.40 and 1 at 2.43 Å), 1 Pd at 2.61 Å, 3 Hf (2 at 2.72 and 1 at 2.73 Å) and 2 Zr at 2.80 Å", "As4": "3 Ni (2 at 2.34 and 1 at 2.43 Å), 1 Pd at 2.62 Å, 2 Zr at 2.71 Å and 2 Hf at 2.84 Å"}, "shortest_distances_of_other_pairs_Å": {"Zr–Zr": 3.83, "Pd–Pd": 3.83}, "lowest_mixture_of_other_formulas": [{"formula": "Hf3Ni3As4", "space_group": "I-43d", "share_of_atoms": 0.455, "formation_energy_eV_per_atom": -0.851, "structure_is_from": "Alexandria"}, {"formula": "Zr2Ni3As3", "space_group": "Pnma", "share_of_atoms": 0.364, "formation_energy_eV_per_atom": -0.861, "structure_is_from": "OQMD"}, {"formula": "Hf3Pd4As4", "space_group": "Pm", "share_of_atoms": 0.115, "formation_energy_eV_per_atom": -0.847, "structure_is_from": "OQMD"}, {"formula": "HfPd3", "space_group": "P6_3/mmc", "share_of_atoms": 0.042, "formation_energy_eV_per_atom": -0.881, "structure_is_from": "the Materials Project"}, {"formula": "HfPd5As", "space_group": "P4/mmm", "share_of_atoms": 0.025, "formation_energy_eV_per_atom": -0.684, "structure_is_from": "Alexandria"}], "energy_above_that_mixture_meV_per_atom": 27}, "structure": {"cell": {"a": 6.491, "b": 3.833, "c": 7.256, "beta": 91.15}, "sites": [["Hf", "1a", 0, 0, 0], ["Hf", "1b", 0.0599, 0.5, 0.621], ["Zr", "1a", 0.5087, 0, 0.1441], ["Ni", "1a", 0.3792, 0, 0.7612], ["Ni", "1a", 0.9204, 0, 0.3691], ["Ni", "1b", 0.1666, 0.5, 0.2551], ["Pd", "1b", 0.6808, 0.5, 0.8707], ["As", "1a", 0.2935, 0, 0.4437], ["As", "1a", 0.7675, 0, 0.666], ["As", "1b", 0.2879, 0.5, 0.941], ["As", "1b", 0.7939, 0.5, 0.2191]], "relaxed_in": "r²SCAN", "before_relaxation": {"source": "a calculated one from the Open Quantum Materials Database", "space_group": "Pm", "cell": {"a": 6.499, "b": 3.854, "c": 7.342, "beta": 91.05}, "sites": [["Hf", "1a", 0, 0, 0], ["Hf", "1b", 0.0633, 0.5, 0.6214], ["Zr", "1a", 0.5086, 0, 0.1412], ["Ni", "1a", 0.3827, 0, 0.7585], ["Ni", "1a", 0.9216, 0, 0.3699], ["Ni", "1b", 0.1678, 0.5, 0.2548], ["Pd", "1b", 0.6832, 0.5, 0.8702], ["As", "1a", 0.2984, 0, 0.4428], ["As", "1a", 0.769, 0, 0.666], ["As", "1b", 0.2887, 0.5, 0.94], ["As", "1b", 0.7927, 0.5, 0.2194]]}}, "notes_on_the_results": {"notes": ["Through its 5 As, Hf1 shares edges with 4 Hf, 2 Zr, 4 Ni and 2 Pd, and corners with 4 Zr, 6 Ni and 2 Pd. Through its 5 As, Hf2 shares edges with 4 Hf, 5 Ni and 1 Pd, and corners with 4 Zr, 5 Ni and 3 Pd. Through its 5 As, Zr shares edges with 2 Hf, 2 Zr, 4 Ni and 2 Pd, and corners with 8 Hf and 8 Ni. Through its 4 As, Ni1 shares edges with 3 Hf, 1 Zr and 2 Pd, and corners with 5 Hf, 3 Zr and 8 Ni (Ni–As–Ni 106 to 131°). Through its 4 As, Ni2 shares edges with 3 Hf, 1 Zr and 2 Ni, and corners with 3 Hf, 3 Zr, 4 Ni (Ni–As–Ni 110 to 131°) and 4 Pd. Through its 4 As, Ni3 shares edges with 3 Hf, 2 Zr and 2 Ni, and corners with 3 Hf, 2 Zr, 6 Ni (Ni–As–Ni 101 to 127°) and 2 Pd. Through its 4 As, Pd shares edges with 3 Hf, 2 Zr and 2 Ni, and corners with 5 Hf, 6 Ni and 2 Pd (Pd–As–Pd 100°).", "No lower state came from starting with parallel spins.", "It has no gap, as the valence and conduction bands overlap, by at least 0.30 eV.", "With spin–orbit coupling it has no gap, as the valence and conduction bands overlap by at least 0.28 eV. Without it there is none, as they overlap by at least 0.30 eV. The two overlaps come from different k-points, so a change in them needn't all be the coupling's."]}, "run_times": {"relaxation_and_ground_state": ["The learned potential PET-OMat, first guess at the structure, which DFT may not use (11 atoms): 8 s on 4 vCPUs (AMD EPYC).", "r²SCAN single point, 2 runs (11 atoms): 29 s (48 k-points, spin-polarised) and 33 s (192 k-points, light settings) on 4 vCPUs (AMD EPYC).", "r²SCAN single point, 3 runs (11 atoms): from 14 s (192 k-points, spin-polarised, light settings) to 23 s (480 k-points) on 16 vCPUs (AMD EPYC), summing to 56 s.", "r²SCAN relaxation (11 atoms, 210 k-points, 6 steps): 30 s on 16 vCPUs (AMD EPYC).", "r²SCAN single point with band energies, 4 runs (11 atoms, 240 k-points): from 15 s (bands at 30 k-points) to 75 s (bands at 1,148 k-points) on 16 vCPUs (AMD EPYC), summing to 2.4 min.", "r²SCAN single point with density of states (11 atoms, 96 k-points, 768-point k-mesh for the density of states): 19 s on 16 vCPUs (AMD EPYC).", "r²SCAN+SOC single point with density of states (11 atoms, 96 k-points, 768-point k-mesh for the density of states): 72 s on 16 vCPUs (AMD EPYC).", "r²SCAN+SOC single point with band energies (11 atoms, 96 k-points, bands at 15 k-points): 29 s on 16 vCPUs (AMD EPYC).", "Together these used 98 vCPU-minutes."]}}